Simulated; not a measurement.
{"material": "amorphous SiO₂/largely crystalline HfO₂ with an oxide layer of 50% Al and 50% Ca", "family": "dipole layers between amorphous silica and largely crystalline hafnia", "design": {"dopant": "Ca", "codopant": "Al", "share": 50}, "added_cations_1e14_per_cm2": {"Al": 3.63, "Ca": 3.63}, "method": "Learned potentials made this structure. NEP89 quenched the two films, and PET-MAD relaxed them, and then, with every mass set to 25 u, melted the middle of the stack at 5000 K, held it at 3200 K for 4.5 ps, cooled it to 1400 K in 9 ps and then to 100 K, and relaxed it. r²SCAN at 500 eV (PAW, Γ point, dipole correction) then relaxed it for up to 12 steps, towards 0.12 eV/Å. Atoms tagged 0 stayed where the potentials put them, and those tagged 2 moved as one body. The undoped stacks' and crystalline oxides' values were calculated beforehand in the DFT code, with the same PAW files. A threshold shift is the vacuum step of a blank, which is the same stack with a layer of HfO₂, less this stack's.", "check_against_measurements": "This method missed its check: for six elements, differences between mean shifts were 0.32 V off, where 0.25 was allowed and predicting no change gives 0.44. That supports a large change's direction, and not its size. The other quantities are unchecked. Measured with Al alone, in other stacks: +40 mV for each 10¹⁴/cm² (Suarez-Segovia et al., IEEE Electron Device Letters), and +0.12 V for 0.56 nm of its oxide (Zheng et al., IEEE Transactions on Electron Devices, 2022). No measured shift was compared for Ca.", "limits": "There is no silicon channel, gate metal or fixed charge, and the layer was put at the interface by hand. The potentials have no explicit long-range electrostatics. PET-MAD's energies favour large dipoles more than r²SCAN's do, so it probably exaggerates differences between layers. The slab's free faces can set its gap. The melt's height is fixed by an assumed volume for each oxide, which the added thickness mostly repeats.", "note": "This is one small glass. Its step scatters from glass to glass by 0.6 to 1.2 V, depending on the layer, so only the mean of many is a prediction. A state's shares are as the DFT code divides it among the atoms, and another division would give other shares.", "zero_of_the_shifts": "The blank only adds HfO₂ to HfO₂, which should shift nothing, yet its vacuum step lies 0.26 ± 0.05 V from that of the stack with no layer, for an unknown cause. So the zero of these shifts is unsure by about that much, and those from the blank were mostly more negative than the measured ones.", "threshold_shift_of_all_cells_V": {"mean": -0.407, "standard_error": 0.08, "cells": 128, "mean_from_the_stack_with_no_layer": -0.143}, "r2SCAN": {"vacuum_step_hafnia_less_silica_eV": -1.635, "slab_gap_eV": 3.918, "highest_filled_state_shares": {"Si": 0.0, "O": 0.93, "Hf": 0.02, "Ca": 0.02, "Al": 0.03}, "lowest_empty_state_shares": {"Si": 0.0, "O": 0.4, "Hf": 0.6, "Ca": 0.0, "Al": 0.0}, "threshold_shift_V": -0.447, "largest_force_left_eV_per_angstrom": 0.089, "dopants": {"Al": {"effective_coordination_number": 3.88, "oxygen_bond_angstrom": 1.756, "share_of_its_oxygens_on_Si": 0.44, "share_of_its_oxygens_on_Hf": 0.56}, "Ca": {"effective_coordination_number": 4.99, "oxygen_bond_angstrom": 2.303, "share_of_its_oxygens_on_Si": 0.4, "share_of_its_oxygens_on_Hf": 0.6}}, "Si_O_Si_bridges": 41, "oxygens_on_one_Si": 14, "O_O_bonds": 0}, "structure_from_the_learned_potentials": {"cell_angstrom": [10.5, 10.5, 28.0], "elements": "Si Si Si O O Si O Si O O O O O Si O Si O Si O O O Si O O Si O O O O O Si Si Si O Si Si O Si O O O O Si O Si O O O O O Si Si O O O Si Si O O O Si O O Si O O O O O O O O Hf O O O Hf O O O O O O O O O O O Hf Hf O O O O Hf O Hf Hf Hf Hf Hf O O O O Hf O Hf O Hf Hf O O O O Hf O O Hf O Hf Hf Hf O O Hf Hf O Hf Hf O O O O Hf O O O O O O O O O O Ca Al Al Al O O Ca O O O O Al O O O Ca Ca", "tags": "100000100111101010100010000011111100110000011010001111111110111101101000122212212212222111111221112121211212122211211122211221112212212111221221111111111111111111", "positions_angstrom": [[3.125, 6.598, 11.641], [4.351, 6.326, 8.607], [2.448, 8.462, 7.758], [2.838, 4.144, 5.918], [7.627, 9.33, 5.06], [5.653, 1.527, 7.507], [5.086, 0.816, 8.816], [7.677, 0.293, 5.754], [6.146, 0.677, 6.188], [9.664, 4.267, 15.485], [8.595, 7.871, 12.146], [3.716, 6.443, 10.106], [4.209, 7.6, 12.361], [7.079, 5.138, 5.86], [0.917, 0.99, 12.691], [1.261, 4.443, 6.168], [2.359, 3.889, 10.056], [0.442, 7.311, 6.108], [4.534, 9.396, 10.494], [1.574, 8.473, 6.374], [0.241, 3.421, 5.366], [9.214, 2.897, 5.683], [9.453, 2.729, 12.747], [8.537, 1.519, 5.024], [8.112, 7.9, 5.69], [5.745, 7.101, 8.448], [7.882, 7.853, 7.311], [10.353, 6.924, 7.559], [10.219, 3.747, 10.332], [7.544, 9.517, 10.358], [0.304, 7.347, 9.073], [8.395, 8.165, 10.578], [6.787, 6.446, 15.879], [0.676, 5.983, 9.816], [7.291, 6.694, 8.3], [4.309, 4.074, 6.596], [5.072, 2.896, 17.447], [9.901, 1.213, 13.112], [3.362, 9.729, 8.106], [4.557, 2.524, 6.908], [8.149, 4.062, 5.298], [8.451, 0.153, 7.172], [8.473, 1.536, 8.041], [9.84, 8.309, 9.924], [3.882, 10.453, 9.446], [7.405, 5.312, 7.452], [1.537, 8.357, 9.058], [3.285, 7.091, 7.672], [7.002, 2.208, 8.11], [9.685, 7.836, 5.256], [4.501, 9.252, 12.123], [9.229, 3.909, 11.64], [7.819, 6.815, 9.827], [9.436, 5.231, 12.575], [8.836, 1.177, 9.596], [7.984, 0.518, 10.846], [6.348, 2.979, 11.67], [6.42, 7.763, 15.114], [2.712, 0.773, 10.158], [4.376, 4.826, 8.031], [3.436, 3.732, 11.301], [7.18, 5.326, 14.745], [7.653, 3.873, 11.188], [0.944, 4.427, 9.447], [0.984, 4.418, 7.787], [5.91, 9.35, 12.863], [3.366, 10.213, 12.708], [9.368, 2.627, 7.281], [6.716, 1.442, 11.238], [7.318, 6.586, 5.126], [1.026, 5.926, 5.53], [5.529, 4.662, 5.67], [1.169, 10.053, 18.834], [3.868, 6.337, 21.154], [6.356, 1.091, 22.913], [3.869, 9.837, 21.156], [6.526, 2.806, 18.794], [6.398, 6.338, 20.956], [1.151, 6.333, 20.977], [7.703, 1.146, 18.493], [6.355, 4.589, 22.91], [3.556, 1.083, 22.974], [5.352, 0.997, 19.31], [8.796, 8.085, 22.976], [1.11, 4.584, 22.933], [6.356, 8.094, 22.906], [9.125, 2.83, 21.162], [4.724, 1.423, 15.186], [8.654, 1.245, 16.632], [6.629, 9.867, 18.718], [8.016, 9.699, 16.981], [10.492, 6.338, 17.374], [9.578, 6.895, 14.6], [6.398, 9.844, 20.952], [2.407, 6.334, 22.557], [2.305, 1.274, 18.748], [1.332, 6.168, 18.786], [9.303, 8.132, 17.545], [10.243, 1.082, 21.456], [9.249, 4.484, 17.368], [7.648, 9.835, 22.541], [1.651, 7.106, 12.059], [1.152, 9.835, 20.976], [6.119, 3.143, 13.256], [7.787, 4.61, 18.967], [2.407, 2.833, 22.556], [9.881, 0.901, 14.76], [10.24, 4.582, 21.459], [5.198, 4.733, 19.272], [7.648, 6.335, 22.543], [2.407, 9.834, 22.557], [9.125, 9.833, 21.16], [10.359, 1.041, 19.427], [10.124, 2.631, 17.422], [6.4, 2.833, 20.954], [1.003, 2.706, 18.886], [2.785, 9.209, 18.229], [5.645, 6.102, 17.042], [7.648, 2.832, 22.543], [3.556, 8.084, 22.973], [4.987, 4.587, 21.437], [4.066, 4.704, 17.4], [6.711, 6.288, 18.917], [1.152, 2.829, 20.974], [3.871, 2.836, 21.158], [10.468, 7.658, 13.066], [5.959, 2.897, 15.25], [0.158, 8.125, 19.204], [4.986, 8.088, 21.435], [4.988, 1.087, 21.436], [7.862, 8.084, 18.995], [1.111, 8.086, 22.934], [8.794, 4.582, 22.974], [3.164, 6.632, 17.892], [10.241, 8.085, 21.459], [8.021, 6.474, 16.995], [7.583, 3.185, 16.912], [0.085, 9.753, 17.02], [1.112, 1.086, 22.934], [8.798, 1.081, 22.975], [2.237, 4.277, 18.18], [9.126, 6.334, 21.164], [3.554, 4.586, 22.972], [5.263, 7.942, 19.327], [4.157, 4.182, 15.501], [3.854, 0.783, 17.263], [2.422, 0.904, 11.854], [8.997, 5.28, 14.307], [0.754, 10.311, 15.361], [0.639, 9.053, 14.169], [5.002, 3.49, 10.865], [6.491, 7.184, 12.988], [8.921, 0.295, 12.174], [10.497, 4.603, 19.304], [7.317, 1.338, 15.244], [5.257, 9.402, 17.264], [4.119, 8.168, 18.001], [3.003, 2.53, 12.28], [2.07, 0.791, 15.818], [3.348, 5.087, 12.216], [6.065, 9.995, 15.012], [2.792, 2.429, 14.55]]}, "structure_after_r2SCAN": {"cell_angstrom": [10.5, 10.5, 28.0], "elements": "Si Si Si O O Si O Si O O O O O Si O Si O Si O O O Si O O Si O O O O O Si Si Si O Si Si O Si O O O O Si O Si O O O O O Si Si O O O Si Si O O O Si O O Si O O O O O O O O Hf O O O Hf O O O O O O O O O O O Hf Hf O O O O Hf O Hf Hf Hf Hf Hf O O O O Hf O Hf O Hf Hf O O O O Hf O O Hf O Hf Hf Hf O O Hf Hf O Hf Hf O O O O Hf O O O O O O O O O O Ca Al Al Al O O Ca O O O O Al O O O Ca Ca", "tags": "100000100111101010100010000011111100110000011010001111111110111101101000122212212212222111111221112121211212122211211122211221112212212111221221111111111111111111", "positions_angstrom": [[3.18, 6.473, 11.633], [4.351, 6.326, 8.607], [2.448, 8.462, 7.758], [2.838, 4.144, 5.918], [7.627, 9.33, 5.06], [5.653, 1.527, 7.507], [5.157, 0.753, 8.804], [7.677, 0.293, 5.754], [6.146, 0.677, 6.188], [9.921, 4.138, 15.219], [8.522, 7.786, 12.174], [3.734, 6.387, 10.097], [4.242, 7.488, 12.346], [7.079, 5.138, 5.86], [1.018, 1.005, 12.519], [1.261, 4.443, 6.168], [2.432, 3.806, 10.017], [0.442, 7.311, 6.108], [4.56, 9.26, 10.409], [1.574, 8.473, 6.374], [0.241, 3.421, 5.366], [9.214, 2.897, 5.683], [9.469, 2.646, 12.614], [8.537, 1.519, 5.024], [8.112, 7.9, 5.69], [5.745, 7.101, 8.448], [7.882, 7.853, 7.311], [10.353, 6.924, 7.559], [10.295, 3.644, 10.226], [7.652, 9.455, 10.245], [0.354, 7.274, 9.084], [8.418, 8.088, 10.603], [7.006, 6.292, 15.643], [0.786, 5.914, 9.795], [7.291, 6.694, 8.3], [4.309, 4.074, 6.596], [5.315, 2.701, 17.169], [10.008, 1.156, 12.964], [3.362, 9.729, 8.106], [4.557, 2.524, 6.908], [8.149, 4.062, 5.298], [8.451, 0.153, 7.172], [8.473, 1.536, 8.041], [9.948, 8.123, 10.125], [3.953, 10.396, 9.423], [7.405, 5.312, 7.452], [1.53, 8.351, 9.05], [3.285, 7.091, 7.672], [7.002, 2.208, 8.11], [9.685, 7.836, 5.256], [4.57, 9.113, 12.032], [9.29, 3.828, 11.5], [7.835, 6.769, 9.818], [9.539, 5.17, 12.387], [8.904, 1.161, 9.566], [8.066, 0.441, 10.776], [6.439, 2.91, 11.491], [6.612, 7.598, 14.877], [2.814, 0.746, 10.128], [4.376, 4.826, 8.031], [3.552, 3.631, 11.211], [7.397, 5.182, 14.514], [7.733, 3.802, 10.999], [1.022, 4.361, 9.418], [0.984, 4.418, 7.787], [6.027, 9.167, 12.657], [3.466, 10.092, 12.644], [9.368, 2.627, 7.281], [6.785, 1.349, 11.155], [7.318, 6.586, 5.126], [1.026, 5.926, 5.53], [5.529, 4.662, 5.67], [1.463, 9.832, 18.535], [4.172, 6.116, 20.854], [6.659, 0.869, 22.613], [4.172, 9.615, 20.856], [6.779, 2.624, 18.513], [6.702, 6.116, 20.656], [1.454, 6.112, 20.677], [7.967, 0.974, 18.242], [6.658, 4.367, 22.61], [3.86, 0.862, 22.674], [5.625, 0.789, 19.017], [9.099, 7.864, 22.676], [1.414, 4.362, 22.633], [6.659, 7.872, 22.606], [9.429, 2.609, 20.862], [4.906, 1.284, 14.916], [8.869, 1.1, 16.372], [6.92, 9.675, 18.425], [8.295, 9.535, 16.707], [10.736, 6.126, 17.098], [9.799, 6.819, 14.49], [6.701, 9.623, 20.652], [2.711, 6.113, 22.257], [2.596, 1.06, 18.518], [1.579, 5.967, 18.498], [9.582, 7.935, 17.212], [10.546, 0.86, 21.156], [9.515, 4.293, 17.11], [7.952, 9.614, 22.241], [1.706, 6.936, 12.035], [1.456, 9.614, 20.676], [6.226, 3.115, 13.063], [8.065, 4.428, 18.703], [2.711, 2.611, 22.256], [10.064, 0.809, 14.592], [10.544, 4.36, 21.159], [5.483, 4.508, 18.993], [7.952, 6.113, 22.243], [2.711, 9.613, 22.257], [9.428, 9.612, 20.86], [10.643, 0.814, 19.111], [10.368, 2.443, 17.142], [6.704, 2.612, 20.654], [1.281, 2.48, 18.582], [3.078, 9.03, 17.861], [5.876, 5.963, 16.81], [7.952, 2.61, 22.242], [3.859, 7.863, 22.673], [5.29, 4.365, 21.137], [4.322, 4.533, 17.175], [7.01, 6.114, 18.635], [1.456, 2.607, 20.674], [4.174, 2.614, 20.858], [10.516, 7.621, 12.884], [6.156, 2.731, 15.027], [0.461, 7.904, 18.9], [5.289, 7.867, 21.135], [5.291, 0.865, 21.136], [8.166, 7.89, 18.7], [1.415, 7.864, 22.634], [9.098, 4.36, 22.674], [3.414, 6.446, 17.664], [10.545, 7.863, 21.159], [8.257, 6.286, 16.73], [7.828, 3.022, 16.65], [0.383, 9.522, 16.729], [1.415, 0.865, 22.634], [9.101, 0.86, 22.675], [2.479, 4.064, 17.847], [9.429, 6.112, 20.864], [3.858, 4.364, 22.672], [5.545, 7.741, 19.031], [4.408, 4.079, 15.277], [4.109, 0.59, 16.992], [2.562, 0.826, 11.816], [9.201, 5.205, 14.125], [0.974, 10.229, 15.124], [0.771, 9.033, 13.884], [5.094, 3.422, 10.691], [6.487, 6.916, 12.796], [9.025, 0.188, 12.082], [10.78, 4.382, 19.017], [7.511, 1.181, 14.99], [5.549, 9.215, 16.983], [4.407, 7.97, 17.701], [3.198, 2.428, 12.215], [2.239, 0.745, 15.631], [3.475, 4.963, 12.165], [6.303, 9.829, 14.754], [2.965, 2.445, 14.452]]}, "run_times": ["melt and quench of 2 cells with the learned potential PET-MAD, 64 runs (162 atoms): 1,917 to 4,628 s each on 4 vCPUs (AMD EPYC, Intel Xeon).", "r²SCAN relaxation, 128 runs (162 atoms): 103 to 1,247 s each on 16 vCPUs (AMD EPYC, Intel Xeon).", "HSE06 single point, 4 runs (162 atoms): 404 to 486 s each on 16 vCPUs (AMD EPYC)."]}